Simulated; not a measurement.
{"formula": "Cs2PtCl4", "space_group": "P4/mmm", "property": "surface energy and band edges", "of": {"face": "(1 1 1)", "termination": "Cl, with Cs2PtCl2 at 1.56 Å beneath it as cut"}, "method": {"name": "r²SCAN+rVV10 on a slab, with HSE06 for the band edges that are marked so", "program": "dft", "known_error": "In our tests on ten faces, ionisation energies were on average 0.4 eV off in HSE06 and 0.8 in r²SCAN, and up to 1.1 and 1.7 too low (MgO), and seven faces' affinities 0.3 and 0.4 eV off on average, and up to 0.9 and 1.2; the surface energy is untested."}, "notes": ["The band edges are the crystal's own, and leave out the face's states in the gap.", "The cut breaks 11.2 Cs–Cl (3.49 Å) bonds per nm², for the two new faces together.", "The slab is bare and stoichiometric. A learned potential (PET-OMat) chose its cut and starting positions, from which r²SCAN+rVV10 relaxed it, with its middle held. A reconstruction may have been missed.", "The remaining notes are on the crystal's structure and ground state.", "In our tests on compounds of Rh, Ir, Pd, Pt or Au with oxygen or a halogen, the gap in r²SCAN+rVV10 was typically 30 to 50% narrower than HSE06's, which may itself be too wide.", "With spin–orbit coupling a gap in r²SCAN+rVV10 is usually too narrow, so it needn't be nearer the real one than the gap without."], "values": {"surface_energy_J_per_m2": 0.2, "ionisation_energy_eV": 5.84, "electron_affinity_eV": 3.48, "ionisation_energy_hse06_eV": 6.59, "electron_affinity_hse06_eV": 2.98, "gap_at_face_eV": 2.1, "filled_surface_states_above_valence_top_eV": 0.25, "tensile_surface_stress_averaged_over_directions_N_per_m": 0.1, "outer_atoms_move_out_from_slab_middle_A": {"Cl": -0.08}}, "structure": {"cell": {"a": 7.274, "c": 4.703}, "sites": [["Cs", "2e", 0, 0.5, 0.5], ["Pt", "1a", 0, 0, 0], ["Cl", "4j", 0.2251, 0.2251, 0]], "relaxed_in": "r²SCAN+rVV10", "starting_structure": "a calculated one from the Materials Project", "slab": {"atoms": 42, "thickness_A": 20.8, "surface_cell": {"a": 8.66, "b": 8.66, "gamma": 72.9}}}, "ground_state": {"method": "r²SCAN+rVV10", "program": "dft", "energy_above_hull_meV_per_atom": 45, "magnetic_order": "none"}, "notes_on_the_results": {"notes": ["The values leave out spin–orbit coupling, which takes the crystal's gap from 2.35 to 2.05 eV, and can move both band edges.", "The remaining notes are on the crystal's structure and ground state.", "The crystal's relaxation began in space group Cmcm with 14 atoms in the primitive cell, and ended within 0.03 Å of the higher symmetry of space group P4/mmm."]}, "run_times": {"this_property": ["The learned potential PET-OMat, first guess at the structure, which DFT may not use (7 atoms): 12 s on 4 vCPUs (AMD EPYC).", "The learned potential PET-OMat, screening and relaxations of candidate slabs, 3 runs (at most 128 atoms): from 35 s (1 face) to 3.1 min (12 faces) on 16 vCPUs, summing to 5.1 min.", "r²SCAN+rVV10 relaxation in a fixed cell, 6 runs (cell with vacuum): from 15 s (42 atoms, 4 k-points, 2 steps) to 39 s (42 atoms, 4 k-points, 5 steps) on 16 vCPUs, summing to 2.4 min.", "r²SCAN+rVV10 single point, 7 runs (cell with vacuum): from 13 s (28 atoms, 9 k-points) to 25 s (56 atoms, 6 k-points) on 16 vCPUs (AMD EPYC), summing to 2.1 min.", "r²SCAN+rVV10 single point, 5 runs: from 10 s (7 atoms, 63 k-points) to 37 s (28 atoms, 4 k-points, cell with vacuum) on 4 vCPUs, summing to 1.8 min.", "r²SCAN+rVV10 single point with band energies, 3 runs (cell with vacuum): from 33 s (42 atoms, 9 k-points, bands at 14 k-points) to 56 s (56 atoms, 6 k-points, bands at 12 k-points) on 16 vCPUs (AMD EPYC), summing to 2.1 min.", "r²SCAN+rVV10 single point with band energies, 2 runs (7 atoms, bands at 1 k-point): 6 s (45 k-points) and 7 s (54 k-points) on 4 vCPUs.", "HSE06 single point with band energies (7 atoms, 54 k-points, bands at 2 k-points): 14 s on 16 vCPUs (AMD EPYC).", "HSE06 single point, 3 runs (4 k-points, cell with vacuum): from 47 s (28 atoms) to 2.8 min (42 atoms) on 16 vCPUs, summing to 4.6 min.", "Together these used 4.6 vCPU-hours.", "These runs were for 3 cuts of its faces together."]}}